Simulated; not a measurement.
{"material": "Ni₃B on N-terminated diamond(001)", "family": "contacts to diamond", "design": {"semiconductor": "diamond", "face": "(001)", "contact": "Ni3B", "termination": "N"}, "name": "Ni₃B on N-terminated diamond(001)", "semiconductor": "diamond", "semiconductor_face": "(001)", "contact": "Ni3B", "contact_structure": "relaxed from COD 8102955", "contact_space_group": "Pnma", "spin": "none, so any magnetic order is left out", "terminating_element": "N", "segregated_element": null, "method": "Periodic cells of alternating semiconductor and contact, each with two interfaces and its own orientation of the contact, which takes the strain. The learned potential PET-MAD chose each cell's endings and arrangement. Our DFT code then relaxed all but the semiconductor's middle in r²SCAN (PAW, 480 eV). A barrier joins r²SCAN's Fermi level to the bulk's HSE06 band edges through the electrostatic potential in that middle, with spin–orbit coupling in the valence edge. It and the interface energy are means of the cell's two interfaces. The interface energy is against the bulk semiconductor and the strained contact, whose strain energy is the learned potential's, at the chemical potentials given, which are in the middle of any range that is left free, and against the pure element for any added atoms. That with no reservoir has each cell at the potentials that favour it least, of those that the two crystals allow. A relaxation has settled once its forces are under 0.12 eV/Å and the next step promises under 0.03 eV, or once they are under 0.35 eV/Å and two steps have gained under 0.03 eV.", "check_against_measurements": {"summary": "This method failed its comparison with measurements on such contacts. Against published hole barriers of 38 contacts on bare or terminated diamond, it was 0.62 eV off (root mean square), and 0.31 eV too high on average. The difference between two contacts or terminations was 0.66 eV off, which ties with the 0.67 eV of predicting none. Compounds and interface energies are unchecked. That comparison came before terminated faces were made to keep their order, and a rerun of most of those cases was no better. The calculated gap is 5.30 eV, against a measured 5.47 (as quoted by Baumann and Nemanich, Journal of Applied Physics 83, 2072, 1998). So these values are this method's, and aren't known to be a real contact's.", "properties": {}}, "notes": ["with one cell, the barrier is that of the arrangement found, and another search could give a different one", "every interface is clean and at 0 K; the search lets the outer 3 to 4 Å of each crystal mix, which for a reactive metal can take up most or all of the contact, as that may be only 11 Å thick", "the search is short and can miss the lowest arrangement, and the barriers have no image lowering or band bending", "the k-mesh is shifted to leave out the zone's centre, so states at a band's very edge aren't sampled; a negative barrier means that the Fermi level lies in the band, and its size is rough", "VASP supplied the band edges' small steps from the k-mesh to the true extrema, and the spin–orbit shift", "each face has one terminating atom for each of its outer atoms, and the search favoured arrangements that keep that layer on it under the contact"], "electron_barrier_eV": 2.47, "hole_barrier_eV": 2.82, "hse06_band_gap_eV": 5.3, "interface_energy_J_per_m2": 3.56, "interface_energy_with_no_reservoir_J_per_m2": 3.7, "values_are": "means over the cells", "cells_without_a_result": 0, "barrier_standard_error_eV": 0.17, "barrier_standard_error_is": "from the 0.17 eV by which such a contact's cells usually scatter", "chemical_potentials_against_the_elements_eV": {"C": 0.0, "Ni": -0.16, "B": -0.48}, "cells": [{"contact_face": "(011)", "contact_strains_percent": [-2.0, -4.0], "area_angstrom2": 38.0, "formula": "C120B16N12Ni44", "electron_barrier_eV": 2.47, "hole_barrier_eV": 2.82, "interface_energy_J_per_m2": 3.56, "k_mesh": [6, 4, 1], "largest_force_eV_per_angstrom": 0.093, "relaxation_settled": true, "thickest_mixed_layer_angstrom": 0.0, "contact_atoms": 60, "contact_atoms_over_3.6_angstrom_from_the_semiconductors": 48, "structure_from_the_learned_potential": {"lattice_angstrom": [[5.035, 0.0, 0.0], [0.0, 7.553, 0.0], [-0.016, -3.678, 34.538]], "species": ["Ni", "Ni", "Ni", "B", "B", "Ni", "Ni", "Ni", "Ni", "Ni", "Ni", "Ni", "B", "B", "N", "N", "N", "N", "N", "N", "C", "C", "C", "C", "C", "C", "C", "C", "C", "C", "C", "C", "C", "C", "C", "C", "C", "C", "C", "C", "C", "C", "C", "C", "C", "C", "C", "C", "C", "C", "C", "C", "C", "C", "C", "C", "C", "C", "C", "C", "C", "C", "C", "C", "C", "C", "C", "C", "C", "C", "C", "C", "C", "C", "C", "C", "C", "C", "C", "C", "C", "C", "C", "C", "C", "C", "C", "C", "C", "C", "C", "C", "C", "C", "C", "C", "C", "C", "C", "C", "C", "C", "C", "C", "C", "C", "C", "C", "C", "C", "C", "C", "C", "C", "C", "C", "C", "C", "C", "C", "C", "C", "C", "C", "C", "C", "C", "C", "C", "C", "C", "C", "C", "C", "C", "C", "C", "C", "C", "C", "N", "N", "N", "N", "N", "N", "B", "B", "Ni", "Ni", "Ni", "Ni", "Ni", "Ni", "Ni", "B", "B", "Ni", "Ni", "Ni", "Ni", "Ni", "Ni", "Ni", "B", "B", "Ni", "Ni", "Ni", "Ni", "B", "B", "Ni", "Ni", "Ni", "Ni", "Ni", "Ni", "Ni", "Ni", "B", "B", "Ni", "Ni", "Ni", "Ni", "B", "B", "Ni", "Ni", "Ni", "Ni"], "cartesian_positions_angstrom": [[3.0, 6.243, -12.673], [0.669, 2.446, -12.548], [4.642, 4.626, -12.296], [2.541, 1.926, -12.171], [1.235, 5.701, -11.898], [4.142, 0.793, -11.761], [1.406, 0.262, -11.675], [2.337, 3.952, -11.59], [0.046, 3.422, -10.296], [5.048, 6.376, -10.269], [2.505, 6.066, -10.241], [2.544, 1.695, -10.229], [5.012, 1.263, -9.844], [2.527, 3.78, -9.707], [1.213, 1.274, -8.886], [3.783, 6.276, -8.876], [1.261, 6.28, -8.867], [3.763, 3.76, -8.851], [3.82, 1.272, -8.857], [1.295, 3.757, -8.83], [1.267, 7.541, -8.027], [3.769, 7.539, -8.025], [3.799, 5.038, -8.007], [1.252, 5.037, -7.998], [1.251, 2.508, -7.978], [3.791, 2.512, -7.976], [2.522, 0.002, -7.131], [0.003, 7.55, -7.137], [0.004, 5.03, -7.114], [2.524, 5.036, -7.12], [0.002, 2.526, -7.09], [2.521, 2.501, -7.11], [0.007, 6.294, -6.239], [0.0, 1.246, -6.23], [2.518, 6.293, -6.234], [5.041, 3.779, -6.215], [2.52, 3.777, -6.232], [2.521, 1.254, -6.23], [3.781, 6.294, -5.347], [1.268, 3.771, -5.333], [1.261, 6.294, -5.343], [1.26, 1.254, -5.344], [3.778, 1.256, -5.339], [3.777, 3.778, -5.337], [3.773, 5.035, -4.449], [1.262, 5.033, -4.449], [1.259, -0.002, -4.451], [3.777, 2.517, -4.449], [1.258, 2.512, -4.448], [3.777, 7.551, -4.452], [2.518, 0.0, -3.561], [2.518, 2.518, -3.561], [2.518, 5.036, -3.561], [0.0, 0.0, -3.561], [0.0, 2.518, -3.561], [0.0, 5.036, -3.561], [2.518, 1.259, -2.67], [2.518, 3.777, -2.67], [2.518, 6.294, -2.67], [0.0, 1.259, -2.67], [0.0, 3.777, -2.67], [5.036, 6.294, -2.67], [3.777, 6.294, -1.78], [3.777, 1.259, -1.78], [3.777, 3.777, -1.78], [1.259, 6.294, -1.78], [1.259, 1.259, -1.78], [1.259, 3.777, -1.78], [3.777, 7.553, -0.89], [3.777, 2.518, -0.89], [3.777, 5.036, -0.89], [1.259, 7.553, -0.89], [1.259, 2.518, -0.89], [1.259, 5.036, -0.89], [0.0, 5.036, 0.0], [0.0, 0.0, 0.0], [0.0, 2.518, 0.0], [2.518, 5.036, 0.0], [2.518, 0.0, 0.0], [2.518, 2.518, 0.0], [0.0, 6.294, 0.89], [0.0, 1.259, 0.89], [0.0, 3.777, 0.89], [2.518, 6.294, 0.89], [2.518, 1.259, 0.89], [2.518, 3.777, 0.89], [1.259, 3.777, 1.78], [1.259, 6.294, 1.78], [1.259, 1.259, 1.78], [3.777, 3.777, 1.78], [3.777, 6.294, 1.78], [3.777, 1.259, 1.78], [1.259, 5.036, 2.67], [1.259, 7.553, 2.67], [1.259, 2.518, 2.67], [3.777, 5.036, 2.67], [3.777, 7.553, 2.67], [3.777, 2.518, 2.67], [2.518, 2.518, 3.561], [2.518, 5.036, 3.561], [2.518, 0.0, 3.561], [5.036, 2.518, 3.561], [5.036, 5.036, 3.561], [5.036, 0.0, 3.561], [2.514, 1.258, 4.451], [2.511, 6.296, 4.45], [2.514, 3.777, 4.449], [-0.003, 3.78, 4.448], [5.029, 6.291, 4.448], [5.03, 1.259, 4.453], [1.255, 1.257, 5.338], [3.775, 3.775, 5.335], [1.25, 6.292, 5.338], [1.255, 3.773, 5.338], [3.771, 6.293, 5.339], [3.771, 1.257, 5.341], [1.254, 2.516, 6.226], [3.777, 7.55, 6.229], [3.772, 5.034, 6.226], [1.252, 5.036, 6.224], [1.255, 7.547, 6.226], [3.767, 2.518, 6.225], [2.513, 2.512, 7.112], [2.511, 5.036, 7.115], [5.032, 5.04, 7.12], [-0.007, 2.524, 7.119], [5.034, 7.55, 7.122], [2.514, 7.556, 7.121], [2.517, 3.769, 7.986], [-0.004, 3.798, 8.002], [-0.007, 1.259, 8.003], [2.51, 1.259, 8.002], [2.51, 6.295, 8.014], [-0.005, 6.292, 8.024], [3.763, 3.778, 8.868], [1.268, 3.779, 8.866], [3.759, 1.25, 8.888], [1.266, 1.242, 8.892], [3.772, 6.297, 8.914], [1.25, 6.301, 8.911], [3.804, 2.53, 9.717], [3.763, 0.005, 9.754], [1.238, 2.523, 9.736], [1.31, 5.017, 9.749], [1.25, 0.007, 9.764], [3.724, 5.011, 9.773], [0.002, 2.5, 10.593], [2.497, 5.021, 10.738], [0.02, 4.596, 11.115], [5.008, 0.226, 11.132], [2.515, 7.461, 11.158], [2.564, 2.853, 11.18], [4.836, 2.342, 12.477], [3.906, 6.026, 12.56], [1.603, 5.504, 12.654], [3.734, 0.592, 12.784], [5.036, 4.365, 13.056], [2.101, 1.664, 13.178], [3.163, 3.844, 13.431], [0.46, 0.049, 13.566], [0.695, 3.284, 14.522], [2.912, 7.106, 14.366], [3.975, 1.681, 14.742], [4.773, 5.479, 14.746], [1.169, 6.734, 15.234], [2.516, 2.943, 15.088], [2.187, 5.035, 15.349], [1.53, 1.217, 15.521], [4.64, 7.45, 16.201], [3.993, 3.673, 16.213], [5.036, 2.0, 16.506], [3.689, 5.7, 16.524], [2.241, 6.963, 16.909], [1.532, 3.237, 16.88], [3.26, 1.582, 17.318], [0.469, 5.369, 17.233], [0.743, 1.03, 18.104], [2.988, 4.798, 18.191], [4.051, 6.931, 18.543], [4.758, 3.204, 18.514], [1.173, 4.465, 18.9], [2.519, 0.614, 18.918], [2.121, 2.716, 19.22], [1.476, 6.493, 19.212], [4.705, 5.132, 20.074], [4.047, 1.397, 19.903], [5.036, 7.225, 20.336], [3.686, 3.43, 20.191], [2.258, 4.686, 20.677], [1.461, 0.934, 20.681], [3.216, 6.882, 20.902], [0.396, 3.062, 21.056]]}, "structure_relaxed_in_r2scan": {"lattice_angstrom": [[5.035, 0.0, 0.0], [0.0, 7.553, 0.0], [-0.109, -3.727, 34.621]], "species": ["Ni", "Ni", "Ni", "B", "B", "Ni", "Ni", "Ni", "Ni", "Ni", "Ni", "Ni", "B", "B", "N", "N", "N", "N", "N", "N", "C", "C", "C", "C", "C", "C", "C", "C", "C", "C", "C", "C", "C", "C", "C", "C", "C", "C", "C", "C", "C", "C", "C", "C", "C", "C", "C", "C", "C", "C", "C", "C", "C", "C", "C", "C", "C", "C", "C", "C", "C", "C", "C", "C", "C", "C", "C", "C", "C", "C", "C", "C", "C", "C", "C", "C", "C", "C", "C", "C", "C", "C", "C", "C", "C", "C", "C", "C", "C", "C", "C", "C", "C", "C", "C", "C", "C", "C", "C", "C", "C", "C", "C", "C", "C", "C", "C", "C", "C", "C", "C", "C", "C", "C", "C", "C", "C", "C", "C", "C", "C", "C", "C", "C", "C", "C", "C", "C", "C", "C", "C", "C", "C", "C", "C", "C", "C", "C", "C", "C", "N", "N", "N", "N", "N", "N", "B", "B", "Ni", "Ni", "Ni", "Ni", "Ni", "Ni", "Ni", "B", "B", "Ni", "Ni", "Ni", "Ni", "Ni", "Ni", "Ni", "B", "B", "Ni", "Ni", "Ni", "Ni", "B", "B", "Ni", "Ni", "Ni", "Ni", "Ni", "Ni", "Ni", "Ni", "B", "B", "Ni", "Ni", "Ni", "Ni", "B", "B", "Ni", "Ni", "Ni", "Ni"], "cartesian_positions_angstrom": [[3.459, 6.32, -12.58], [0.974, 2.511, -12.542], [5.095, 4.68, -12.357], [2.766, 1.935, -12.193], [1.616, 5.758, -12.031], [4.383, 0.961, -11.716], [1.582, 0.255, -11.812], [2.703, 4.005, -11.607], [-0.206, 3.352, -10.409], [5.064, 6.444, -10.306], [2.512, 6.153, -10.263], [2.598, 1.635, -10.271], [4.988, 1.278, -9.829], [2.537, 3.753, -9.738], [1.214, 1.29, -8.898], [3.796, 6.284, -8.879], [1.255, 6.3, -8.88], [3.74, 3.755, -8.821], [3.82, 1.267, -8.821], [1.274, 3.763, -8.882], [1.262, 7.551, -8.038], [3.777, 7.541, -8.015], [3.794, 5.042, -8.014], [1.251, 5.04, -8.031], [1.25, 2.525, -8.008], [3.78, 2.513, -7.963], [2.517, 0.001, -7.134], [0.004, 7.55, -7.128], [0.006, 5.032, -7.125], [2.518, 5.042, -7.132], [0.004, 2.531, -7.104], [2.512, 2.503, -7.109], [0.006, 6.294, -6.236], [0.004, 1.259, -6.23], [2.514, 6.295, -6.24], [5.04, 3.782, -6.223], [2.516, 3.777, -6.234], [2.515, 1.252, -6.228], [3.777, 6.295, -5.347], [1.262, 3.781, -5.338], [1.261, 6.295, -5.342], [1.26, 1.254, -5.338], [3.777, 1.255, -5.34], [3.777, 3.78, -5.34], [3.775, 5.037, -4.452], [1.26, 5.037, -4.45], [1.258, -0.001, -4.449], [3.776, 2.517, -4.452], [1.26, 2.518, -4.451], [3.777, 7.551, -4.451], [2.518, 0.0, -3.561], [2.518, 2.518, -3.561], [2.518, 5.036, -3.561], [0.0, 0.0, -3.561], [0.0, 2.518, -3.561], [0.0, 5.036, -3.561], [2.518, 1.259, -2.67], [2.518, 3.777, -2.67], [2.518, 6.294, -2.67], [0.0, 1.259, -2.67], [0.0, 3.777, -2.67], [5.036, 6.294, -2.67], [3.777, 6.294, -1.78], [3.777, 1.259, -1.78], [3.777, 3.777, -1.78], [1.259, 6.294, -1.78], [1.259, 1.259, -1.78], [1.259, 3.777, -1.78], [3.777, 7.553, -0.89], [3.777, 2.518, -0.89], [3.777, 5.036, -0.89], [1.259, 7.553, -0.89], [1.259, 2.518, -0.89], [1.259, 5.036, -0.89], [0.0, 5.036, 0.0], [0.0, 0.0, 0.0], [0.0, 2.518, 0.0], [2.518, 5.036, 0.0], [2.518, 0.0, 0.0], [2.518, 2.518, 0.0], [0.0, 6.294, 0.89], [0.0, 1.259, 0.89], [0.0, 3.777, 0.89], [2.518, 6.294, 0.89], [2.518, 1.259, 0.89], [2.518, 3.777, 0.89], [1.259, 3.777, 1.78], [1.259, 6.294, 1.78], [1.259, 1.259, 1.78], [3.777, 3.777, 1.78], [3.777, 6.294, 1.78], [3.777, 1.259, 1.78], [1.259, 5.036, 2.67], [1.259, 7.553, 2.67], [1.259, 2.518, 2.67], [3.777, 5.036, 2.67], [3.777, 7.553, 2.67], [3.777, 2.518, 2.67], [2.518, 2.518, 3.561], [2.518, 5.036, 3.561], [2.518, 0.0, 3.561], [5.036, 2.518, 3.561], [5.036, 5.036, 3.561], [5.036, 0.0, 3.561], [2.518, 1.258, 4.452], [2.517, 6.296, 4.449], [2.519, 3.777, 4.451], [-0.0, 3.777, 4.45], [5.035, 6.296, 4.45], [5.034, 1.257, 4.45], [1.256, 1.258, 5.341], [3.778, 3.777, 5.342], [1.259, 6.295, 5.342], [1.258, 3.775, 5.342], [3.775, 6.294, 5.339], [3.778, 1.257, 5.341], [1.257, 2.514, 6.232], [3.777, 7.551, 6.233], [3.775, 5.04, 6.229], [1.258, 5.038, 6.23], [1.259, 7.552, 6.236], [3.776, 2.514, 6.228], [2.52, 2.511, 7.113], [2.519, 5.037, 7.119], [5.032, 5.042, 7.118], [-0.005, 2.516, 7.123], [5.032, 7.552, 7.129], [2.522, 7.553, 7.126], [2.518, 3.764, 7.991], [-0.008, 3.791, 7.998], [-0.001, 1.252, 8.023], [2.52, 1.261, 8.015], [2.52, 6.298, 8.02], [-0.004, 6.294, 8.026], [3.764, 3.77, 8.896], [1.262, 3.781, 8.854], [3.764, 1.252, 8.92], [1.273, 1.251, 8.907], [3.778, 6.297, 8.931], [1.257, 6.307, 8.908], [3.788, 2.532, 9.77], [3.768, -0.005, 9.77], [1.217, 2.539, 9.712], [1.303, 5.026, 9.711], [1.274, 0.009, 9.772], [3.728, 5.004, 9.789], [0.013, 2.539, 10.627], [2.468, 5.01, 10.73], [0.078, 4.667, 11.15], [5.023, 0.138, 11.154], [2.545, 7.414, 11.208], [2.329, 2.931, 11.288], [5.158, 2.28, 12.494], [4.059, 6.007, 12.678], [1.822, 5.325, 12.625], [4.019, 0.525, 12.881], [5.229, 4.345, 13.082], [2.463, 1.602, 13.263], [3.44, 3.755, 13.461], [0.825, -0.036, 13.496], [0.991, 3.274, 14.522], [3.23, 7.095, 14.526], [4.328, 1.627, 14.798], [5.053, 5.441, 14.801], [1.437, 6.72, 15.253], [2.809, 2.863, 15.13], [2.46, 5.003, 15.366], [1.76, 1.193, 15.554], [4.932, 7.398, 16.293], [4.265, 3.636, 16.241], [5.304, 1.965, 16.592], [3.947, 5.671, 16.558], [2.488, 6.926, 16.966], [1.788, 3.212, 16.901], [3.504, 1.546, 17.318], [0.735, 5.321, 17.29], [0.982, 0.984, 18.194], [3.248, 4.764, 18.225], [4.304, 6.872, 18.614], [5.001, 3.158, 18.54], [1.424, 4.411, 18.965], [2.784, 0.566, 18.917], [2.422, 2.686, 19.211], [1.744, 6.448, 19.27], [4.97, 5.084, 20.152], [4.27, 1.334, 19.967], [5.323, 7.219, 20.386], [3.951, 3.364, 20.264], [2.534, 4.65, 20.715], [1.806, 0.899, 20.709], [3.506, 6.814, 21.006], [0.723, 2.984, 20.938]]}}], "notes_on_the_results": {"notes": ["the search could add or remove atoms at the chemical potentials given, as if from a reservoir, and the interface energy includes what that gained; had the two crystals been their only source, with pure elements left over, the same cells would give 3.70 J/m², or less if those elements reacted in turn"]}, "run_times": ["structure search with the learned potential PET-MAD (192 atoms): 1,346 s on 16 vCPUs (AMD EPYC).", "r²SCAN relaxation in our DFT code (192 atoms): 1,072 s on 16 vCPUs (Intel Xeon).", "r²SCAN single point in our DFT code (192 atoms): 2,096 s on 16 vCPUs (Intel Xeon)."]}